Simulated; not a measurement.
{"formula": "BaAl2", "space_group": "Fd-3m", "property": "phonon-limited electrical resistivity", "method": {"name": "Harmonic phonons and their coupling to the electrons by linear response in r²SCAN, without spin–orbit coupling, and then the Boltzmann equation, whose result our own script scales to the converged plasma energy", "program": "dft", "known_error": "In our tests it gave 0.35 to 1.6 times the measured resistivities of 37 compounds, and typically 0.85 times."}, "notes": ["The mesh of phonons stands for a supercell 12 Å wide. The electrons' smearing of 0.4 eV, with which the phonons were calculated, can hide a weak charge-density wave. For the sums over the Fermi surface, the phonons and their coupling were interpolated onto a much denser mesh.", "The wire is a square one along an edge of the cubic cell, whose walls scatter every electron diffusely. Wires in other directions may differ: in our two tests on cubic metals, they gave up to 7% more in NiAl, and about twice as much in ReO₃.", "The mean free path isn't scaled to the converged plasma energy, and its convergence with the mesh for the Fermi surface wasn't checked. With an eighth of the points on the mesh for the Fermi surface, the resistivity comes out within 1%, and the wire's differs by under 1%. The full mesh's density of states is within 3% of the converged one. The phonons' own mesh wasn't refined.", "In our tests on 20 superconductors, λ in r²SCAN was typically 1.5 times the value inferred from experiment.", "The remaining notes are on the crystal's structure and ground state.", "A real form can lie above another if it is made at high pressure or temperature. DFT can also misrank two forms, as r²SCAN puts rutile above anatase, and hcp Co above bcc."], "caution": "The crystal's structure or ground state is in some doubt; see the notes after the results.", "structure": {"origin_choice": 2, "cell": {"a": 8.505}, "sites": [["Ba", "8a", 0.125, 0.125, 0.125], ["Al", "16d", 0.5, 0.5, 0.5]], "relaxed_in": "r²SCAN", "starting_structure": "a calculated one from the Materials Project"}, "values": {"resistivity_300K_microohm_cm": 32, "resistivity_rise_300K_percent_per_K": 0.36, "resistivity_77K_microohm_cm": 5.4, "resistivity_of_8nm_wire_along_best_of_three_axes_300K_microohm_cm": 50, "current_weighted_mean_free_path_300K_nm": 5.2, "drude_lifetime_300K_fs": 6.3, "electronic_thermal_conductivity_by_wiedemann_franz_300K_W_per_m_K": 23, "plasma_energy_eV": 4.9, "root_mean_square_fermi_speed_1e6_m_per_s": 0.69, "states_of_both_spins_at_fermi_level_per_eV_per_atom": 0.49, "electron_phonon_coupling_lambda": 0.65, "transport_electron_phonon_coupling": 0.66, "phonon_energy_below_which_half_of_the_transport_coupling_lies_meV": 14, "phonon_energy_below_which_half_of_the_resistivity_at_77K_lies_meV": 12}, "ground_state": {"method": "r²SCAN", "program": "dft", "energy_above_hull_meV_per_atom": 59, "magnetic_order": "none"}, "notes_on_the_results": {"notes": ["In μΩ cm, the resistivity is 1207 times the transport coupling, λ_tr, over the square of the plasma energy in eV, times 0.96 for how fully 300 K excites the phonons, and times 1.02 for the rest: the current favours the states that scatter least, and the bands change within kT of the Fermi level. The rise with temperature and the value at 77 K are by Ziman's formula, which at 77 K lay 10 to 80% above the full Boltzmann equation in our tests.", "The remaining notes are on the crystal's structure and ground state.", "Another structure of this formula, one built by analogy with a form of SrAl₂, in space group P4/nmm, lies 54 meV per atom below the crystal."]}, "run_times": {"this_property": ["r²SCAN single point, 2 runs (6 atoms): 4 s (4×4×4 k-mesh) and 5 s (8×8×8 k-mesh) on 4 vCPUs (AMD EPYC).", "r²SCAN relaxation (6 atoms, 6×6×6 k-mesh, 2 steps): 5 s on 4 vCPUs (AMD EPYC).", "r²SCAN DFPT electron–phonon coupling with its ground state, Boltzmann resistivity and Eliashberg equations (6 atoms, 6×6×6 k-mesh, 2×2×2 q-mesh, 16×16×16 fine k- and q-mesh): 6.5 min on 16 vCPUs (AMD EPYC).", "Together these used 1.8 vCPU-hours."]}}